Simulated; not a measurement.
{"what": "the O 1s and Si 2p XPS lines at a defect", "defect": "a dangling bond on N, backed by two Si", "passivant": "O in place of the N", "place": "0.2 Å into the Si₀.₇₅Ge₀.₂₅ from interface 2, strained Si₀.₇₅Ge₀.₂₅(110) under nitrided SiO₂", "stack": "nitrided SiO₂ on strained Si₀.₇₅Ge₀.₂₅(110)", "series": ["XPS lines: O in place of the X (X is the site's own atom), at the dangling bond that H131 leaves in a stack of nitrided SiO₂ on Si(110), and in stacks of the same bonding, by the channel's share of Ge"], "model": "The clean cell has 235 atoms and is 10.9 × 11.5 Å in the plane. It repeats 19 Å of Si₀.₇₅Ge₀.₂₅ and 13 Å of amorphous SiO₂, with no vacuum. In the plane the Si₀.₇₅Ge₀.₂₅ has r²SCAN's lattice constant of Si (a = 5.444 Å). The alloy has its share of Ge in each plane, at random, but its atoms that bond to the film's anions are all Si, and so are those that bear H. Its band edges are those of a 16-atom cell, which in r²SCAN lay within 0.06 eV (about 10% of the gap) of the mean of six random 64-atom ones. The film is one small, fully bonded network of about 2.3 g/cm³, which stands in for the glass. It has five N atoms near interface 1 and three near interface 2, but its band edges and permittivity are taken as the pure oxide's. The channel's atoms with one, two and three bonds to O or N number 11, 0 and 0 at interface 1, and 10, 0 and 1 at interface 2. The cell has the bonds of a model of nitrided SiO₂ on Si(110). That is one of 48 networks that were annealed by switching bonds under a model of springs, with four H atoms on chosen sorts of site. The learned potential PET-MAD relaxed the lowest, and r²SCAN chose among eight for a low energy, a clean gap, a small field in the channel and a usual density. The cell was aged until 47 anneals and pushes with PET-MAD proposed nothing that r²SCAN put 0.01 eV lower. r²SCAN then relaxed its atoms and its period. A real interface has many local structures, and this is only one.", "method": "XPS binding energies by ΔSCF in VASP 6.6.1, with plane waves to 420 eV and PAW potentials, in the screened hybrid HSE06, the meta-GGA r²SCAN and the GGA PBEsol, each self-consistent. A binding energy is the total energy with one core electron taken from one atom, less the ground state's, with the atoms held. The valence electrons relax about the hole. The hole is spherical and has no spin, and the other core electrons are frozen, so there are no multiplets, spin–orbit splittings, satellites or widths. The structures were relaxed beforehand in our DFT code's HSE06. The runs have the one k-point (¼, ¼, ¼). The electron leaves the cell, and the hole's periodic images are removed by this study's own solution of Komsa and Pasquarello's model, with the layers' calculated optical permittivities. That leaves a lone hole at its nearest interface, with the thick layer on each side going on for ever, and with any layer of under 8.5 Å between them as it is. No layer has free carriers. The defect has the lowest form that a search found near its site, from starts that were built by rule or proposed by learned potentials. It's named as it was built, and its bonds show what it became. Only a few of the added and near atoms have a hole. Most near ones were picked for a bond to an added atom or for the largest change of their potential in our DFT code, so they aren't typical. Each charge has the spin that a search for lower electronic states found in our DFT code, and keeps it with the hole. Of the charges that stayed at the defect, those given are up to three that HSE06 has lowest as the Fermi level crosses the gap of Si₀.₇₅Ge₀.₂₅, with the one at its top, and the neutral one of a bare O vacancy. None under −4 was tried, and those over +4 only for some impurities and added protons. The defect's own images are removed by that model too, with static permittivities, and its cell is lined up with the clean stack at the far atoms. The PAW files are Ge_d_GW, H, N, O and Si_GW. VASP's warning from BRMIX comes once, as a charged cell's run starts from neutral atoms' densities, and is harmless there. Where mixing didn't settle, a run went on by direct minimisation, and any error from FEXCP is that first try's.", "known_errors": "Against measurements, this study's HSE06 values (r²SCAN's at metals) were off on average by 0.32 eV (28.4%) in 55 shifts of atoms at interfaces or defects (with the right sign in 50 of the 51 of 0.3 eV or more), 0.33 eV (12.1%) in 16 shifts between layers (with the right sign in 16 of the 16 of 0.3 eV or more) and 0.42 eV (42% of a typical shift of 1 eV) in 38 lines counted from another element's or from a metal's Fermi level. Our marks are 25% with nine right signs in ten for each of the first two groups, and 0.5 eV for the third. By those, the first misses. Without GeO₂'s values, whose miss led us to change Ge's PAW file, the first group was 0.29 eV (26.6%) off, and the first misses. 49 more measured values have no calculated one. A measured peak's assignment to a bonding is itself often inferred, and some were measured on another shell, as Ga's and Ge's 3d. Of the shifts in the first two groups, O's 12 were 0.50 eV (32.1%) off; Si's 36 were 0.20 eV (10.8%) off. As a test of the frozen core, HSE06's shifts between gas molecules were set against all-electron ΔSCF in PySCF: O 1s was, on average over 15 shifts, 0.02 eV (1%) off; Si 2p was, on average over 5 shifts, 0.26 eV (12%) too large. In r²SCAN, a cell of twice the area moved six shifts in three clean stacks by up to 0.04 eV (4% of a shift of 1 eV), and a 4 × 4 mesh of k-points by up to 0.01. A shift between two layers includes this model's interface dipole. Its error can only be judged from the band offsets, which have the functional's own error too. Over this study's defects the size checks average 0.02, 0.03 and 0.07 eV at charges 0, ±1 and ±2 (about 9, 3 and 6% of the initial-state changes), though far-reaching forms have none. At ±3 and ±4, where few have one, the correction for the defect's images averages 0.4 eV (25%). No higher charge has one, so those are the least sure. ", "conventions": "A shift is positive where the binding energy is higher, and counts from a layer's mean line in the clean stack: O 1s from that of the amorphous SiO₂ and Si 2p from that of the Si₀.₇₅Ge₀.₂₅. A mean line is that of the layer's regular inner atoms, with their mean initial state and the mean screening of up to three of them. A shift's initial-state part is that of the core's Kohn–Sham level in the ground state, and its final-state part is the rest, which comes from how the hole is screened. Each binding energy is calculated as a difference from the same line in a gas, and put on an absolute scale by the measured O 1s at 539.9 eV in H₂O (as given in Huang, J. Chem. Theory Comput., 20, 7990, 2024) and Si 2p at 107.3 eV in SiH₄ (as given in Ozaki, arXiv:1607.05544, 2016). A shift uses no measured value. The valence edge of Si₀.₇₅Ge₀.₂₅ is its bulk's, at the layer's middle in the clean stack, in each functional's own bands, and a crystal's includes spin–orbit coupling. Its distance from this cell's last filled level is our DFT code's, with r²SCAN's for PBEsol. A measurement from the Fermi level is higher by that level's height over the edge. An IAO charge is an atom's charge in our DFT code's intrinsic atomic orbitals, in HSE06, without the hole. Atoms keep their numbers in the clean stack. A depth counts from the plane that divides two layers, which an interface's own atoms can lie on either side of. Both interfaces are strained Si₀.₇₅Ge₀.₂₅(110) under nitrided SiO₂. Added atoms follow the last. A change is an atom's binding energy with the defect, less its own in the clean stack. Places in Å count from the defect's centre, with z across the layers.", "mean_lines_of_the_clean_stack": [{"line": "Si 2p", "layer": "Si₀.₇₅Ge₀.₂₅", "inner_atoms": 54, "of_which_a_hole_counts_in_the_mean": 1, "shift_eV": "the zero", "Si 2p binding energy from the valence edge of Si₀.₇₅Ge₀.₂₅, eV": {"HSE06": 99.38, "r²SCAN": 99.5, "PBEsol": 99.8}, "standard_deviation_of_their_initial_state_shifts_in_PBEsol_eV": 0.05, "slope_of_the_layer's_initial_state_shifts_along_z_in_PBEsol_eV_per_nm": 0.0, "part of the line that is screening by the other layers, in the continuum model, eV": 0.02}, {"line": "Si 2p", "layer": "amorphous SiO₂", "inner_atoms": 16, "of_which_a_hole_counts_in_the_mean": 3, "shift_eV": {"HSE06": 3.92, "r²SCAN": 4.04, "PBEsol": 3.66}, "Si 2p binding energy from the valence edge of Si₀.₇₅Ge₀.₂₅, eV": {"HSE06": 103.3, "r²SCAN": 103.54, "PBEsol": 103.46}, "standard_deviation_of_their_initial_state_shifts_in_PBEsol_eV": 0.16, "slope_of_the_layer's_initial_state_shifts_along_z_in_PBEsol_eV_per_nm": 0.06, "part of the line that is screening by the other layers, in the continuum model, eV": -0.22}, {"line": "O 1s", "layer": "amorphous SiO₂", "inner_atoms": 34, "of_which_a_hole_counts_in_the_mean": 3, "shift_eV": "the zero", "O 1s binding energy from the valence edge of Si₀.₇₅Ge₀.₂₅, eV": {"HSE06": 532.25, "r²SCAN": 532.56, "PBEsol": 532.72}, "standard_deviation_of_their_initial_state_shifts_in_PBEsol_eV": 0.14, "slope_of_the_layer's_initial_state_shifts_along_z_in_PBEsol_eV_per_nm": 0.06, "part of the line that is screening by the other layers, in the continuum model, eV": -0.21}], "the_same_atoms_in_the_clean_stack": [{"atom": "Si3", "place": "1.1 Å into the Si₀.₇₅Ge₀.₂₅ from interface 2", "bonds_angstrom": {"N130": 1.711, "Si1": 2.346, "Si14": 2.356, "Si4": 2.361}, "iao_charge": 0.4, "Si 2p shift, eV": {"HSE06": 0.27, "r²SCAN": 0.29, "PBEsol": 0.22}, "parts_of_PBEsol's_shift_eV": {"initial_state": -0.17, "final_state": 0.39}}, {"atom": "Si160", "place": "0.8 Å into the amorphous SiO₂ from interface 2", "bonds_angstrom": {"O224": 1.605, "O180": 1.614, "N130": 1.686, "N129": 1.734}, "iao_charge": 1.67, "Si 2p shift, eV": {"HSE06": 2.44, "r²SCAN": 2.55, "PBEsol": 2.23}, "parts_of_PBEsol's_shift_eV": {"initial_state": 0.67, "final_state": 1.56}}, {"atom": "O232", "place": "2.1 Å into the amorphous SiO₂ from interface 2", "bonds_angstrom": {"Si149": 1.631, "Si146": 1.632}, "bond_angles_degrees": [127], "iao_charge": -0.92, "O 1s shift, eV": {"HSE06": -0.05, "r²SCAN": -0.06, "PBEsol": -0.07}, "parts_of_PBEsol's_shift_eV": {"initial_state": 0.27, "final_state": -0.34}}], "with_the_defect": [{"charge": "0", "net_spin_moment_mu_B": 0, "Fermi levels at which our DFT code's HSE06 has it lowest of the charges that stayed at the defect, in eV over the valence edge of Si₀.₇₅Ge₀.₂₅ where that layer comes nearest, in a gap of 0.9 eV": [0.0, 0.9], "place": "0.1 Å into the amorphous SiO₂ from interface 2", "new_bonds_angstrom": {"Si3–O236": 1.64, "Si160–O236": 1.61}, "atoms_with_a_hole": [{"atom": "O236", "which": "added", "place": "0.1 Å into the amorphous SiO₂ from interface 2", "bonds_angstrom": {"Si160": 1.605, "Si3": 1.642}, "bond_angles_degrees": [141], "iao_charge": -0.9, "O 1s shift, eV": {"HSE06": -1.06, "r²SCAN": -1.07, "PBEsol": -1.07}, "parts_of_PBEsol's_shift_eV": {"initial_state": -0.04, "final_state": -1.03}}, {"atom": "Si3", "which": "bonded to the added O", "place": "1.1 Å into the Si₀.₇₅Ge₀.₂₅ from interface 2", "bonds_angstrom": {"O236": 1.642, "Si1": 2.348, "Si14": 2.355, "Si4": 2.371}, "iao_charge": 0.5, "Si 2p shift, eV": {"HSE06": 0.73, "r²SCAN": 0.74, "PBEsol": 0.64}, "parts_of_PBEsol's_shift_eV": {"initial_state": 0.22, "final_state": 0.42}, "change_eV": {"HSE06": 0.46, "r²SCAN": 0.45, "PBEsol": 0.42}, "parts_of_PBEsol's_change_eV": {"initial_state": 0.39, "final_state": 0.03}}, {"atom": "Si160", "which": "bonded to the added O", "place": "0.8 Å into the amorphous SiO₂ from interface 2", "bonds_angstrom": {"O224": 1.6, "O236": 1.605, "O180": 1.607, "N129": 1.73}, "iao_charge": 1.74, "Si 2p shift, eV": {"HSE06": 2.8, "r²SCAN": 2.91, "PBEsol": 2.57}, "parts_of_PBEsol's_shift_eV": {"initial_state": 0.92, "final_state": 1.65}, "change_eV": {"HSE06": 0.37, "r²SCAN": 0.37, "PBEsol": 0.34}, "parts_of_PBEsol's_change_eV": {"initial_state": 0.25, "final_state": 0.09}}, {"atom": "O232", "which": "3.1 Å from the defect's centre", "place": "2.1 Å into the amorphous SiO₂ from interface 2", "bonds_angstrom": {"Si146": 1.618, "Si149": 1.619}, "bond_angles_degrees": [128], "iao_charge": -0.92, "O 1s shift, eV": {"HSE06": -0.31, "r²SCAN": -0.32, "PBEsol": -0.34}, "parts_of_PBEsol's_shift_eV": {"initial_state": -0.09, "final_state": -0.25}, "change_eV": {"HSE06": -0.26, "r²SCAN": -0.26, "PBEsol": -0.27}, "parts_of_PBEsol's_change_eV": {"initial_state": -0.36, "final_state": 0.09}}], "near_atoms_angstrom": {"O236": [0.0, 0.0, 0.0], "Si160": [0.73, 1.25, -0.69], "Si3": [-1.05, -0.35, 1.21], "O180": [0.89, 0.81, -2.22], "O224": [2.19, 1.49, -0.06], "N129": [-0.07, 2.78, -0.62], "O232": [0.27, -2.34, -2.02], "Si1": [-2.37, 1.59, 1.23], "Si14": [0.37, -0.52, 3.08], "O194": [2.29, -2.5, -0.35], "Si4": [-2.14, -2.45, 1.1], "Si7": [-0.91, 3.37, 0.82], "O199": [-3.23, 1.65, -0.16], "Si2": [3.1, 1.43, 1.29], "Si146": [1.3, -3.36, -1.3], "Ge24": [1.68, 1.48, 3.14], "Si156": [2.1, 0.44, -3.21]}, "PBEsol's initial-state changes of the near atoms' lines, with no hole, eV": {"Si160 2p": 0.25, "Si3 2p": 0.39, "O180 1s": 0.05, "O224 1s": 0.04, "N129 1s": 0.06, "O232 1s": -0.36, "Si1 2p": 0.03, "Si14 2p": 0.04, "O194 1s": -0.09, "Si4 2p": 0.04, "Si7 2p": 0.02, "O199 1s": 0.03, "Si2 2p": 0.02, "Si146 2p": -0.16, "Ge24 2p": 0.02, "Si156 2p": 0.0}}], "agreement_of_the_functionals_on_the_changes": {"margin": 0.1, "all methods": {"on_each_atom's_sign": {"agree": 3, "disagree": 0}, "on_each_pair's_order": {"agree": 2, "disagree": 0, "too_close_to_tell": 1}}, "r²SCAN against HSE06": {"on_each_atom's_sign": {"agree": 3, "disagree": 0}, "on_each_pair's_order": {"agree": 2, "disagree": 0, "too_close_to_tell": 1}, "mean_difference": -0.00333, "mean_absolute_difference_as_percent_of_the_mean_size": 0.9, "mean_absolute_difference_in_changes_between_atoms_as_percent_of_their_mean_size": 1.4}, "PBEsol against HSE06": {"on_each_atom's_sign": {"agree": 3, "disagree": 0}, "on_each_pair's_order": {"agree": 2, "disagree": 0, "too_close_to_tell": 1}, "mean_difference": -0.0267, "mean_absolute_difference_as_percent_of_the_mean_size": 7.3, "mean_absolute_difference_in_changes_between_atoms_as_percent_of_their_mean_size": 4.2}}, "median minutes for one hole on 32 CPUs, with each functional starting from the last one's orbitals": {"PBEsol": 4.1, "r²SCAN": 4.6, "HSE06": 25.5}, "run_times": ["single points of the ground state in VASP, in PBEsol, then r²SCAN, then HSE06, 2 runs (234 to 235 atoms): 2,572 to 2,754 s each on 32 vCPUs (AMD EPYC, Intel Xeon).", "single points with a core hole in VASP, in PBEsol, then r²SCAN, then HSE06, 14 runs (234 to 235 atoms): 1,578 to 2,748 s each on 32 vCPUs (AMD EPYC, Intel Xeon)."]}